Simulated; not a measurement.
{"formula": "Ti3Ni4Al", "space_group": "P4/mmm", "property": "relaxed structure and formation energy", "method": {"name": "r²SCAN", "program": "dft", "known_error": "On alloys and other crystals with few anions or none in our tests, it missed measured formation enthalpies by 0.05 eV per atom and volumes by 1.5% on average. Its competing phases and elements may have used any of our builds. Put on one zero, their energies agreed within 0.13 meV per atom in nine of ten, but about one magnetic run in fifty ended in another state."}, "notes": ["DFT took every step of the relaxation. No distortion of lower symmetry was looked for, except any that an order of spins or orbitals brings, so the crystal may be unstable against one.", "The hull is built from a list of measured and predicted phases of these elements, in the same method. Most of those were relaxed by a learned potential and then loosely by DFT, which in a few left the potential's cell as it was.", "In our tests the cohesive energies of 22 transition metals missed by 0.4 eV per atom on average, and a compound carries its elements' errors in proportion.", "The states at the Fermi level are averaged over about 0.1 eV.", "A label such as Ti1 counts that element's sites, in the structure's order.", "The formation energy is relative to ω-Ti (lower in r²SCAN than its usual form), ferromagnetic fcc Ni and fcc Al.", "Our list of phases has no other structure of this formula, so none was compared."], "values": {"formation_energy_eV_per_atom": -0.448, "energy_above_hull_meV_per_atom": 70, "cohesive_energy_eV_per_atom": 4.98, "band_gap_eV": 0.0, "states_at_fermi_level_per_eV_per_atom": 1.01, "unenhanced_sommerfeld_coefficient_mJ_per_K2_per_mol_of_atoms": 2.37, "density_g_per_cm3": 6.48, "volume_Å3_per_atom": 12.99, "magnetic_order": "none", "dimensions_of_bonding": 3, "is_polar": false, "nearest_neighbours_Å": {"Ti–Ni": 2.56, "Ni–Al": 2.57}, "neighbours": {"Ti1": "8 Ni at 2.56 Å and 6 Ti (2 at 2.94 and 4 at 2.97 Å)", "Ti2": "8 Ni at 2.57 Å, 2 Ti at 2.94 Å and 4 Al at 2.97 Å", "Ti3": "8 Ni at 2.56 Å, 2 Al at 2.94 Å and 4 Ti at 2.97 Å", "Ni": "6 Ti (4 at 2.56 and 2 at 2.57 Å), 2 Al at 2.57 Å and 6 Ni (1 at 2.91 and 5 at 2.97 Å)", "Al": "8 Ni at 2.57 Å and 6 Ti (2 at 2.94 and 4 at 2.97 Å)"}, "lowest_mixture_of_other_formulas": [{"formula": "TiNi", "space_group": "Cmcm", "share_of_atoms": 0.5, "formation_energy_eV_per_atom": -0.4, "structure_is_from": "the Materials Project"}, {"formula": "Ni2TiAl", "space_group": "Fm-3m", "share_of_atoms": 0.5, "formation_energy_eV_per_atom": -0.636, "structure_is_from": "the Materials Project"}], "energy_above_that_mixture_meV_per_atom": 70, "lower_form_from_a_second_start": {"space_group": "P4/mmm", "cell": {"a": 3.976, "c": 6.548}, "sites": [["Ti", "1a", 0, 0, 0], ["Ti", "1b", 0, 0, 0.5], ["Ti", "1c", 0.5, 0.5, 0], ["Ni", "4i", 0, 0.5, 0.2704], ["Al", "1d", 0.5, 0.5, 0.5]]}}, "structure": {"cell": {"a": 4.203, "c": 5.885}, "sites": [["Ti", "1a", 0, 0, 0], ["Ti", "1b", 0, 0, 0.5], ["Ti", "1c", 0.5, 0.5, 0], ["Ni", "4i", 0, 0.5, 0.2473], ["Al", "1d", 0.5, 0.5, 0.5]], "relaxed_in": "r²SCAN", "before_relaxation": {"source": "a calculated one from the Alexandria database", "space_group": "P4/mmm", "cell": {"a": 4.316, "c": 5.709}, "sites": [["Ti", "1a", 0, 0, 0], ["Ti", "1b", 0, 0, 0.5], ["Ti", "1c", 0.5, 0.5, 0], ["Ni", "4i", 0, 0.5, 0.2451], ["Al", "1d", 0.5, 0.5, 0.5]]}}, "notes_on_the_results": {"notes": ["Started from a learned potential's guess instead, DFT relaxes the crystal into another form, with space group P4/mmm and 12.94 Å³ per atom, which is 15 meV per atom lower, and which the energy above the hull doesn't count. That form is ferromagnetic, with moments of up to 0.56 μB within atomic spheres.", "Neighbours in that form: Ti1 has 8 Ni at 2.66 Å and 6 Ti (4 at 2.81 and 2 at 3.27 Å). Ti2 has 8 Ni at 2.49 Å, 4 Al at 2.81 Å and 2 Ti at 3.27 Å. Ti3 has 8 Ni at 2.66 Å and 4 Ti at 2.81 Å [cuboctahedron]. Ni has 6 Ti (2 at 2.49 and 4 at 2.66 Å), 2 Al at 2.49 Å and 4 Ni at 2.81 Å. Al has 8 Ni at 2.49 Å and 4 Ti at 2.81 Å [distorted cuboctahedron]. The shortest Al–Al distance is 3.98 Å.", "The other values and the later notes are of the crystal, and not of that form.", "No lower state came from starting with parallel or opposed spins."]}, "run_times": {"relaxation_and_ground_state": ["The learned potential PET-OMat, first guess at the structure, which DFT may not use (8 atoms): 9 s on 4 vCPUs (AMD EPYC).", "r²SCAN single point, 36 runs: from 8 s (8 atoms, 392 k-points, light settings) to 53 s (8 atoms, 392 k-points, spin-polarised, light settings) on 4 vCPUs (Intel Xeon), summing to 16 min.", "r²SCAN single point, 7 runs (16 atoms, spin-polarised): from 12 s (250 k-points, light settings) to 41 s (200 k-points, light settings) on 16 vCPUs, summing to 2.6 min.", "r²SCAN relaxation, 2 runs (8 atoms): 10 s (384 k-points, spin-polarised, 5 steps) and 14 s (864 k-points, 7 steps) on 16 vCPUs.", "r²SCAN relaxation, 3 runs (8 atoms): from 25 s (392 k-points, 7 steps) to 33 s (150 k-points, spin-polarised, 6 steps) on 4 vCPUs (Intel Xeon), summing to 90 s.", "r²SCAN single point, 4 runs (8 atoms, 392 k-points, spin-polarised, light settings): 2.5 to 4.3 min each on 4 vCPUs (Intel Xeon), summing to 15 min.", "r²SCAN single point with band energies (8 atoms, 490 k-points, bands at 207 k-points): 20 s on 4 vCPUs (Intel Xeon).", "Together these used 3.0 vCPU-hours."]}}